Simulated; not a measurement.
{"formula": "FeCuZn6", "space_group": "P4/mmm", "property": "magnetic moments under pressure", "method": {"name": "r²SCAN, from cells of slightly less and more volume with the shape and atoms relaxed, at 0 K", "program": "dft", "known_error": "In our tests of r²SCAN on three strongly magnetic metals, the net moment's fall with pressure was within 12% of the measured one in two of them, but three times too small in YFe₂, and in 29 crystals whose d ln m/d ln V was 1 or more, another meta-GGA found no magnetic order in half, and typically differed by a factor of two in the rest."}, "notes": ["The remaining notes are on the crystal's structure and ground state.", "r²SCAN puts the magnetic metals Cr, Fe and Co too low in energy beside many of their compounds, so one that has been made can seem unstable, most of all where that element is among its competing phases.", "r²SCAN can give a metal moments that are too large, or that the real one lacks, and can choose the wrong order."], "structure": {"cell": {"a": 3.752, "c": 7.461}, "sites": [["Fe", "1a", 0, 0, 0], ["Cu", "1b", 0, 0, 0.5], ["Zn", "1c", 0.5, 0.5, 0], ["Zn", "1d", 0.5, 0.5, 0.5], ["Zn", "4i", 0, 0.5, 0.2506]], "relaxed_in": "r²SCAN", "starting_structure": "a calculated one from the Alexandria database"}, "values": {"log_moment_slope_with_log_volume": 0.88, "hydrostatic_bulk_modulus_GPa": 116}, "ground_state": {"method": "r²SCAN", "program": "dft", "energy_above_hull_meV_per_atom": 32, "magnetic_order": "antiferromagnetic"}, "notes_on_the_results": {"notes": ["With 2% less and more volume (steps of 0.02 in ln V), and the shape and atoms relaxed, in the same magnetic order, the pressure changes by +2.43 and −2.20 GPa, which is a bulk modulus of 116 GPa. Each 1% of volume changes a by 0.35% and c by 0.29%.", "The integral of the spin density's size, which is 0.38 μB per atom, changes by −1.78% when squeezed and by +1.73% when stretched, so d ln m/d ln V is 0.88."]}, "run_times": {"this_property": ["r²SCAN relaxation in a fixed cell, 7 runs (16 atoms, 484 k-points, spin-polarised): from 31 s (1 step) to 1.8 min (3 steps) on 16 vCPUs (Intel Xeon), summing to 5.9 min."]}}